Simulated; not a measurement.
{"formula": "Sr4OF6", "space_group": "P4_2/nmc", "property": "Bader charges", "method": {"name": "r²SCAN, with Bader's analysis of the density", "program": "our DFT code", "known_error": "In our tests on over 100 crystals, our DFT code's and VASP's mean charges of an element differed by 0.01 e in the median, and by about 0.3 e at most, in perchlorates, where our DFT code's match a calculation with all the electrons."}, "notes": ["A Bader charge is not an oxidation state: in a salt it's usually smaller, and in an alloy it also counts how the atoms share the space.", "Our own script averages the atoms' charges, and gives any maximum of the density on a bond between two like atoms of a non-metal or metalloid to those atoms.", "The remaining notes are on the crystal's structure and ground state.", "The gap of a halide in r²SCAN is typically 25 to 35% too narrow, by our tests."], "structure": {"origin_choice": 2, "cell": {"a": 8.14, "c": 5.828}, "sites": [["Sr", "8g", 0.25, 0.0051, 0.046], ["O", "2a", 0.75, 0.25, 0.75], ["F", "4d", 0.25, 0.25, 0.2927], ["F", "8f", 0.5306, 0.4694, 0.25]], "relaxed_in": "r²SCAN", "starting_structure": "a calculated one from the Open Quantum Materials Database"}, "values": {"mean_charges_e": {"Sr": 1.68, "O": -1.52, "F": -0.86}, "mean_basin_volumes_Å3": {"Sr": 17.3, "O": 22.5, "F": 16.8}}, "ground_state": {"method": "r²SCAN", "program": "our DFT code", "energy_above_hull_meV_per_atom": 36, "magnetic_order": "none"}, "run_times": {"this_property": ["Our DFT code, r²SCAN single point with Bader charges (22 atoms, 175 k-points): 28 s on 4 vCPUs (AMD EPYC)."]}}